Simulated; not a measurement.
{"material": "amorphous SiO₂/largely crystalline HfO₂ with an oxide layer of 50% Ho and 50% Lu", "family": "dipole layers between amorphous silica and largely crystalline hafnia", "design": {"dopant": "Lu", "codopant": "Ho", "share": 50}, "added_cations_1e14_per_cm2": {"Ho": 3.63, "Lu": 3.63}, "method": "Learned potentials made this structure. NEP89 quenched the two films, and PET-MAD relaxed them, and then, with every mass set to 25 u, melted the middle of the stack at 5000 K, held it at 3200 K for 4.5 ps, cooled it to 1400 K in 9 ps and then to 100 K, and relaxed it. r²SCAN in our DFT code at 500 eV (PAW, Γ point, dipole correction) then relaxed it for up to 12 steps, towards 0.12 eV/Å. Atoms tagged 0 stayed where the potentials put them, and those tagged 2 moved as one body. The undoped stacks' and crystalline oxides' values were calculated beforehand in our DFT code, with the same PAW files. A threshold shift is the vacuum step of a blank, which is the same stack with a layer of HfO₂, less this stack's. The learned potential is poor for open 4f shells, so it melted Y in place of Ho, and only the DFT relaxation tells the two apart. There Ho is trivalent, with its 4f electrons held in the core, so their levels are left out of the gap.", "check_against_measurements": "This method missed its check: for six elements, differences between mean shifts were 0.32 V off, where 0.25 was allowed and predicting no change gives 0.44. That supports a large change's direction, and not its size. The other quantities are unchecked. No measured shift was compared for Ho. No measured shift was compared for Lu.", "limits": "There is no silicon channel, gate metal or fixed charge, and the layer was put at the interface by hand. The potentials have no explicit long-range electrostatics. PET-MAD's energies favour large dipoles more than r²SCAN's do, so it probably exaggerates differences between layers. The slab's free faces can set its gap. The melt's height is fixed by an assumed volume for each oxide, which the added thickness mostly repeats.", "note": "This is one small glass. Its step scatters from glass to glass by 0.6 to 1.2 V, depending on the layer, so only the mean of many is a prediction. A state's shares are as our DFT code divides it among the atoms, and another division would give other shares.", "caution": "Some of these results are doubtful; see the notes after them.", "zero_of_the_shifts": "The blank only adds HfO₂ to HfO₂, which should shift nothing, yet its vacuum step lies 0.26 ± 0.05 V from that of the stack with no layer, for an unknown cause. So the zero of these shifts is unsure by about that much, and those from the blank were mostly more negative than the measured ones. This layer's mean shift is negative from the blank and positive from the stack with no layer, so the calculation doesn't show which way it moves a threshold.", "threshold_shift_of_all_cells_V": {"mean": -0.219, "standard_error": 0.072, "cells": 128, "mean_from_the_stack_with_no_layer": 0.046}, "r2SCAN": {"vacuum_step_hafnia_less_silica_eV": -1.747, "slab_gap_eV": 3.928, "highest_filled_state_shares": {"O": 0.94, "Si": 0.04, "Hf": 0.0, "Lu": 0.0, "Ho": 0.02}, "lowest_empty_state_shares": {"O": 0.4, "Si": 0.01, "Hf": 0.56, "Lu": 0.01, "Ho": 0.02}, "threshold_shift_V": 0.351, "largest_force_left_eV_per_angstrom": 0.113, "dopants": {"Ho": {"effective_coordination_number": 5.03, "oxygen_bond_angstrom": 2.234, "share_of_its_oxygens_on_Si": 0.64, "share_of_its_oxygens_on_Hf": 0.45}, "Lu": {"effective_coordination_number": 4.88, "oxygen_bond_angstrom": 2.185, "share_of_its_oxygens_on_Si": 0.37, "share_of_its_oxygens_on_Hf": 0.68}}, "Si_O_Si_bridges": 40, "oxygens_on_one_Si": 16, "O_O_bonds": 0}, "structure_from_the_learned_potentials": {"cell_angstrom": [10.5, 10.5, 29.0], "elements": "O O Si O Si O O O O O Si Si O O O O O O O Si O O Si O O O O O Si O O O O Si O Si O Si O O Si O O O Si O O O Si O Si Si Si Si Si O O O O O O O O O Si Si Si Si O Si O Si O O O Hf O O O O O O O Hf Hf O O O O O Hf Hf O O O O O O Hf Hf O O Hf O Hf O O Hf Hf O Hf Hf O O Hf O Hf O O Hf O O O O O O Hf O Hf O O Hf O O O Hf O Hf Hf O O Hf Hf O O Lu O O Lu O Ho O Lu O O O O O O Ho O Ho Lu Ho", "tags": "11101100100001111100010011001010101110101001101101000000001100000111111121221212111222211121221111211111122112211222122221212222112211121122211211111111111111111111", "positions_angstrom": [[3.171, 6.418, 14.182], [10.108, 3.859, 9.006], [1.304, 0.688, 9.209], [2.556, 7.418, 8.618], [4.537, 0.231, 15.523], [5.5, 9.865, 14.536], [2.048, 0.667, 7.791], [3.734, 3.728, 5.857], [1.267, 9.627, 9.729], [0.396, 8.59, 7.573], [4.088, 7.032, 8.268], [5.14, 9.681, 6.739], [4.251, 5.845, 7.18], [0.112, 0.937, 12.31], [2.355, 9.923, 12.185], [7.593, 9.847, 16.077], [9.297, 5.732, 11.104], [0.109, 7.32, 9.651], [7.866, 5.01, 7.468], [4.957, 4.532, 6.542], [5.914, 10.472, 7.94], [8.158, 10.292, 9.554], [1.022, 4.642, 8.431], [4.654, 8.32, 7.478], [6.886, 6.52, 11.346], [6.239, 8.769, 10.016], [7.579, 8.41, 7.769], [7.849, 2.363, 8.208], [7.146, 9.614, 14.505], [9.134, 9.117, 5.697], [4.418, 1.834, 15.051], [1.551, 3.405, 7.519], [7.191, 4.344, 9.847], [1.189, 8.236, 8.922], [9.588, 8.098, 12.07], [10.331, 6.992, 11.168], [4.754, 7.838, 12.01], [7.139, 3.821, 8.288], [1.242, 6.466, 11.814], [9.204, 5.132, 5.325], [1.871, 4.979, 11.377], [6.347, 9.361, 5.663], [3.873, 10.435, 6.066], [1.927, 4.98, 9.724], [2.843, 2.367, 14.665], [7.524, 7.031, 5.582], [7.906, 4.448, 12.559], [10.331, 1.238, 8.857], [2.306, 0.413, 6.207], [1.961, 1.437, 10.507], [7.704, 5.474, 5.92], [7.001, 9.549, 8.763], [0.225, 5.644, 5.713], [2.143, 3.384, 5.977], [7.676, 8.526, 6.144], [5.615, 3.677, 7.759], [6.231, 4.824, 5.513], [2.024, 1.841, 5.474], [4.874, 6.615, 9.606], [8.834, 2.203, 10.756], [0.423, 7.21, 5.257], [0.58, 5.734, 7.307], [1.295, 9.807, 5.542], [1.266, 4.502, 5.148], [0.193, 8.676, 5.982], [5.65, 7.47, 10.766], [7.738, 5.151, 11.104], [9.273, 2.42, 9.203], [0.918, 3.89, 12.009], [1.717, 0.863, 12.06], [3.387, 4.909, 12.013], [3.784, 5.041, 13.587], [9.142, 6.893, 22.017], [9.519, 0.317, 18.04], [7.393, 9.646, 23.79], [5.645, 8.357, 23.411], [4.002, 8.58, 19.165], [2.147, 4.373, 21.827], [5.147, 2.267, 19.001], [3.897, 1.963, 23.849], [7.94, 5.824, 15.507], [7.581, 2.924, 19.679], [8.709, 8.003, 18.657], [9.149, 3.114, 23.415], [0.394, 0.529, 22.316], [5.651, 4.365, 21.83], [0.398, 1.963, 23.844], [9.286, 5.265, 17.961], [0.466, 0.401, 20.174], [3.134, 10.008, 15.215], [9.143, 8.358, 23.409], [9.218, 9.696, 19.648], [3.89, 9.647, 23.785], [7.394, 7.206, 23.837], [0.649, 8.364, 19.629], [1.875, 10.417, 17.934], [10.382, 5.424, 14.812], [2.24, 2.131, 16.143], [7.394, 5.774, 22.311], [0.032, 6.852, 18.51], [7.438, 0.019, 20.098], [0.29, 5.607, 20.215], [6.093, 4.979, 15.897], [0.269, 3.101, 19.758], [2.333, 9.545, 19.727], [3.892, 7.208, 23.837], [3.894, 4.403, 23.782], [1.957, 4.384, 19.689], [1.395, 9.398, 16.157], [0.39, 9.649, 23.781], [3.893, 5.776, 22.311], [1.494, 6.537, 15.368], [7.32, 5.429, 20.147], [7.399, 1.961, 23.852], [3.895, 0.529, 22.323], [0.396, 4.404, 23.778], [3.983, 2.448, 17.383], [5.648, 9.616, 21.832], [2.145, 6.896, 22.013], [5.649, 3.112, 23.417], [2.147, 1.644, 22.028], [1.282, 8.178, 14.418], [5.644, 6.89, 22.02], [4.593, 4.342, 17.179], [2.142, 9.619, 21.827], [9.147, 4.368, 21.827], [2.148, 3.115, 23.413], [5.648, 1.64, 22.035], [0.626, 1.589, 18.408], [7.275, 3.51, 16.424], [9.145, 1.644, 22.031], [7.396, 0.526, 22.324], [5.317, 4.915, 14.056], [2.658, 7.63, 16.661], [5.954, 6.723, 17.008], [2.144, 8.36, 23.406], [3.949, 5.168, 19.954], [5.904, 3.954, 19.848], [0.394, 5.778, 22.305], [7.399, 4.402, 23.785], [9.139, 9.619, 21.83], [9.029, 4.208, 19.719], [9.188, 4.178, 16.047], [0.395, 7.208, 23.833], [3.687, 0.461, 20.267], [5.455, 10.492, 19.306], [7.458, 8.041, 14.351], [2.39, 1.765, 13.266], [8.972, 1.076, 15.974], [2.467, 2.738, 18.637], [8.634, 6.455, 13.503], [2.914, 3.975, 14.484], [9.673, 2.976, 12.555], [9.978, 2.702, 17.192], [9.244, 2.774, 14.631], [1.787, 5.667, 18.126], [0.143, 0.115, 15.443], [7.888, 0.084, 13.482], [4.872, 0.453, 17.099], [3.966, 6.686, 18.075], [0.029, 7.668, 16.642], [8.925, 10.3, 11.519], [7.871, 7.702, 16.678], [3.328, 8.567, 13.373]]}, "structure_after_r2SCAN": {"cell_angstrom": [10.5, 10.5, 29.0], "elements": "O O Si O Si O O O O O Si Si O O O O O O O Si O O Si O O O O O Si O O O O Si O Si O Si O O Si O O O Si O O O Si O Si Si Si Si Si O O O O O O O O O Si Si Si Si O Si O Si O O O Hf O O O O O O O Hf Hf O O O O O Hf Hf O O O O O O Hf Hf O O Hf O Hf O O Hf Hf O Hf Hf O O Hf O Hf O O Hf O O O O O O Hf O Hf O O Hf O O O Hf O Hf Hf O O Hf Hf O O Lu O O Lu O Ho O Lu O O O O O O Ho O Ho Lu Ho", "tags": "11101100100001111100010011001010101110101001101101000000001100000111111121221212111222211121221111211111122112211222122221212222112211121122211211111111111111111111", "positions_angstrom": [[3.009, 6.498, 14.137], [10.11, 3.85, 9.008], [1.271, 0.686, 9.186], [2.556, 7.418, 8.618], [4.195, 0.287, 15.44], [5.126, 9.947, 14.382], [2.048, 0.667, 7.791], [3.734, 3.728, 5.857], [1.274, 9.633, 9.717], [0.396, 8.59, 7.573], [4.088, 7.032, 8.268], [5.14, 9.681, 6.739], [4.251, 5.845, 7.18], [0.008, 0.938, 12.258], [2.331, 10.029, 12.151], [7.158, 9.912, 15.932], [9.183, 5.769, 11.055], [0.093, 7.344, 9.666], [7.866, 5.01, 7.468], [4.957, 4.532, 6.542], [5.914, 10.472, 7.94], [8.167, 10.295, 9.531], [1.022, 4.642, 8.431], [4.654, 8.32, 7.478], [6.792, 6.544, 11.397], [6.245, 8.788, 10.033], [7.579, 8.41, 7.769], [7.849, 2.363, 8.208], [6.78, 9.676, 14.348], [9.134, 9.117, 5.697], [4.136, 1.925, 15.076], [1.551, 3.405, 7.519], [7.114, 4.361, 9.831], [1.189, 8.236, 8.922], [9.434, 8.12, 12.044], [10.224, 7.019, 11.164], [4.669, 7.917, 11.999], [7.139, 3.821, 8.288], [1.12, 6.472, 11.83], [9.204, 5.132, 5.325], [1.772, 5.012, 11.348], [6.347, 9.361, 5.663], [3.873, 10.435, 6.066], [1.913, 5.023, 9.712], [2.566, 2.465, 14.637], [7.524, 7.031, 5.582], [7.787, 4.474, 12.526], [10.302, 1.224, 8.803], [2.306, 0.413, 6.207], [1.877, 1.494, 10.468], [7.704, 5.474, 5.92], [7.001, 9.549, 8.763], [0.225, 5.644, 5.713], [2.143, 3.384, 5.977], [7.676, 8.526, 6.144], [5.615, 3.677, 7.759], [6.231, 4.824, 5.513], [2.024, 1.841, 5.474], [4.86, 6.64, 9.618], [8.773, 2.195, 10.708], [0.423, 7.21, 5.257], [0.58, 5.734, 7.307], [1.295, 9.807, 5.542], [1.266, 4.502, 5.148], [0.193, 8.676, 5.982], [5.587, 7.523, 10.78], [7.638, 5.176, 11.076], [9.267, 2.41, 9.175], [0.827, 3.898, 11.927], [1.614, 0.926, 12.009], [3.269, 4.928, 12.013], [3.574, 5.091, 13.589], [8.637, 6.867, 21.833], [9.058, 0.418, 17.907], [6.888, 9.62, 23.606], [5.14, 8.331, 23.227], [3.543, 8.549, 19.047], [1.642, 4.347, 21.643], [4.679, 2.156, 19.035], [3.392, 1.937, 23.665], [7.586, 5.855, 15.398], [7.097, 3.0, 19.288], [8.276, 8.057, 18.428], [8.644, 3.089, 23.231], [-0.111, 0.503, 22.132], [5.146, 4.339, 21.646], [-0.107, 1.937, 23.66], [8.849, 5.314, 17.777], [0.003, 0.399, 20.011], [2.788, 10.104, 15.11], [8.638, 8.332, 23.225], [8.767, 9.726, 19.462], [3.385, 9.622, 23.601], [6.889, 7.18, 23.653], [0.151, 8.381, 19.457], [1.433, 10.442, 17.776], [10.06, 5.522, 14.628], [1.903, 2.181, 16.071], [6.889, 5.748, 22.126], [-0.402, 6.88, 18.293], [6.982, 0.02, 19.942], [-0.189, 5.65, 20.021], [5.842, 4.916, 15.89], [-0.201, 3.132, 19.618], [1.845, 9.525, 19.552], [3.387, 7.182, 23.652], [3.39, 4.377, 23.598], [1.479, 4.43, 19.526], [1.012, 9.46, 15.963], [-0.115, 9.623, 23.597], [3.388, 5.75, 22.126], [1.209, 6.612, 15.178], [6.835, 5.436, 19.977], [6.894, 1.935, 23.668], [3.39, 0.503, 22.139], [-0.109, 4.378, 23.594], [3.622, 2.39, 17.388], [5.143, 9.59, 21.648], [1.64, 6.87, 21.829], [5.144, 3.086, 23.233], [1.642, 1.618, 21.844], [1.066, 8.25, 14.227], [5.139, 6.864, 21.836], [4.526, 4.239, 17.43], [1.637, 9.593, 21.643], [8.642, 4.342, 21.643], [1.642, 3.089, 23.229], [5.143, 1.614, 21.851], [0.208, 1.633, 18.286], [7.058, 3.416, 16.176], [8.64, 1.618, 21.847], [6.891, 0.501, 22.14], [5.082, 4.857, 14.078], [2.312, 7.684, 16.525], [5.533, 6.729, 16.889], [1.638, 8.334, 23.222], [3.432, 5.247, 19.834], [5.396, 3.987, 19.574], [-0.111, 5.752, 22.121], [6.894, 4.376, 23.601], [8.634, 9.593, 21.646], [8.55, 4.24, 19.519], [8.93, 4.226, 15.855], [-0.11, 7.182, 23.648], [3.159, 0.433, 20.098], [4.983, 10.399, 19.256], [7.089, 8.1, 14.21], [2.22, 1.888, 13.207], [8.529, 1.173, 15.874], [2.056, 2.774, 18.548], [8.336, 6.537, 13.404], [2.64, 4.09, 14.515], [9.571, 3.023, 12.478], [9.668, 2.784, 17.049], [9.081, 2.787, 14.507], [1.368, 5.703, 17.938], [-0.328, 0.115, 15.33], [7.562, 0.125, 13.341], [4.493, 0.413, 17.034], [3.551, 6.716, 17.956], [-0.284, 7.712, 16.441], [8.801, 10.328, 11.519], [7.388, 7.751, 16.509], [3.203, 8.634, 13.336]]}, "notes_on_the_results": {"known_limit": "Where our DFT code holds a lanthanide's 4f shell in the core, it uses pslibrary's PAW files with an added f projector. That projector was set by agreement with VASP, so a repeat in VASP isn't wholly independent. "}, "run_times": ["melt and quench of 2 cells with the learned potential PET-MAD, 64 runs (164 atoms): 3,390 to 8,119 s each on 4 vCPUs (AMD EPYC).", "r²SCAN relaxation in our DFT code, 128 runs (164 atoms): 139 to 1,400 s each on 16 vCPUs (AMD EPYC, Intel Xeon).", "HSE06 single point in our DFT code, 4 runs (164 atoms): 642 to 1,086 s each on 16 vCPUs (AMD EPYC, Intel Xeon)."]}